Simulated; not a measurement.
{"formula": "RuSb2", "space_group": "Pnnm", "property": "point defect", "of": {"defect": "Sn on Sb's site"}, "method": {"name": "r²SCAN supercell at one k-point, searched from several starting structures in PBEsol, corrected for its size, and set against HSE06's band edges", "program": "VASP 6.6.1, with our DFT code for the band edges and the permittivity, and pydefect 0.10.1 for the correction", "known_error": "Twenty-four acceptors' levels were 0.26 eV from measured ones on average, and mostly too deep; formation energies were 0.5 eV off for Schottky and Frenkel pairs, nearly all in halides, and a like calculation of neutral oxygen vacancies was 0.8 eV off."}, "notes": ["Charges from +1 to −1 were calculated, in a supercell of 48 atoms whose images lie 11.1 Å apart. There, at one mean-value k-point, away from Γ, VASP relaxed nine defect structures with PBEsol, and then, with r²SCAN, the best at each charge that the defect held. A relaxation stops, often at its first step in the second functional, once it is predicted to gain under 4 meV more in the first or 8 meV in the second, and that gain is counted. One that runs out of steps may have up to 50 meV left. The size correction (after Kumagai and Oba) uses a static permittivity of 31 to 36 by axis."], "caution": "Some of these results are doubtful; see the notes after them.", "structure": {"cell": {"a": 5.979, "b": 6.714, "c": 3.214}, "sites": [["Ru", "2a", 0, 0, 0], ["Sb", "4g", 0.1825, 0.3588, 0]], "relaxed_in": "r²SCAN", "starting_structure": "a measured one from the Crystallography Open Database"}, "values": {"host_band_gap_eV": 0.49, "stable_charges": [1, -1], "further_charges_may_be_stable": true, "transition_levels": [{"charges": "+1/-1", "above_valence_band_eV": 0.1, "below_conduction_band_eV": 0.39}], "formation_energy_with_fermi_level_at_valence_band_top_eV": {"+1": 0.56, "-1": 0.75}, "formation_energy_with_fermi_level_in_mid_gap_eV": 0.51, "growth_for_these_energies": {"favours_the_defect": "most", "chemical_potentials_from_elements_at_0_K_eV": {"Sn": -0.21, "Sb": -0.4}, "in_equilibrium_with": ["solid Ru₃Sn₇ from the Materials Project", "solid Ru₂Sn₃ from the Materials Project"]}}, "ground_state": {"method": "r²SCAN", "program": "our DFT code", "energy_above_hull_meV_per_atom": 0, "magnetic_order": "none"}, "notes_on_the_results": {"notes": ["Aligned by the mean electrostatic potential, HSE06's valence-band top lies 0.23 eV below r²SCAN's, and its conduction-band bottom 0.12 eV above r²SCAN's, whose gap is 0.14 eV with the supercell's settings. These values leave out spin–orbit coupling, which widens the ground state's gap by 0.03 eV. Unless it is said below, a deep level stays put while those edges move, so its depth changes by that edge's shift.", "The level (+1/−1) takes more than one electron at once, but there the charge 0 lies 0.09 eV higher by a hydrogen-like estimate, so near that a negative U isn't shown.", "At a charge of −1, it has 3 Ru at 2.65 to 2.71 Å and 3 Sb at 2.87 to 3.19 Å, where Sb had 3 Ru at 2.66 Å and 3 Sb at 2.89 to 3.21 Å. At a charge of +1, it has 3 Ru at 2.59 to 2.64 Å and 2 Sb at 3.21 Å, where Sb had 3 Ru at 2.66 Å and 3 Sb at 2.89 to 3.21 Å (of which 1 Sb is now 3.58 Å away), and lies 0.3 Å off the site.", "The level (+1/−1) lies so near the valence-band top that the charge +1 may not be stable. Only the nearest neighbours are listed, so longer bonds may be left out.", "The remaining notes are on the crystal's structure and ground state.", "In r²SCAN, a gap as narrow as this crystal's is often half the real one, or less."]}, "run_times": {"this_property": ["Our DFT code, r²SCAN single point (6 atoms, 72 k-points): 6 s on 4 vCPUs (AMD EPYC).", "Our DFT code, HSE06 single point with band energies, 3 runs (6 atoms, 108 k-points): from 66 s (bands at 7 k-points) to 93 s (bands at 9 k-points) on 16 vCPUs (AMD EPYC), summing to 4.0 min.", "Our DFT code, r²SCAN single point with band energies (6 atoms, 225 k-points, bands at 4 k-points): 10 s on 4 vCPUs (AMD EPYC).", "Our DFT code, r²SCAN DFPT Γ-point phonons, permittivity and Born charges with their ground state (6 atoms, 300 k-points, further k-points of its own for the field's response): 67 s on 16 vCPUs (AMD EPYC).", "pydefect, finite-size charge corrections, 8 runs: 2 to 3 s each on 4 vCPUs (AMD EPYC), summing to 20 s.", "Its runs, timed or not, include those on the perfect crystal, and any on an element, but not those behind its hull of competing phases."]}}